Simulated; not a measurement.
{"formula": "V3TeCl7", "space_group": "P3m1", "property": "Bader charges", "method": {"name": "r²SCAN+U+rVV10 (U = 1 eV on V), with Bader's analysis of the density", "program": "our DFT code", "known_error": "In our tests on over 100 crystals, our DFT code's and VASP's mean charges of an element differed by 0.01 e in the median, and by about 0.3 e at most, in perchlorates, where our DFT code's match a calculation with all the electrons."}, "notes": ["A Bader charge is not an oxidation state: in a salt it's usually smaller, and in an alloy it also counts how the atoms share the space.", "Our own script averages the atoms' charges, and gives any maximum of the density on a bond between two like atoms of a non-metal or metalloid to those atoms.", "The values leave out spin–orbit coupling.", "The remaining notes are on the crystal's structure and ground state.", "In our tests on five chlorides and bromides, the gap in r²SCAN with a U was up to 1.5 eV too narrow.", "r²SCAN+U+rVV10 can choose the wrong magnetic order, or give one to a crystal that really has none."], "caution": "The crystal's structure or ground state is in some doubt; see the notes after the results.", "values": {"mean_charges_e": {"V": 1.63, "Te": -0.49, "Cl": -0.63}, "mean_basin_volumes_Å3": {"V": 9.9, "Te": 36.9, "Cl": 28.5}}, "structure": {"cell": {"a": 7.121, "c": 6.113}, "sites": [["V", "3d", 0.1646, 0.8354, 0], ["Te", "1a", 0, 0, 0.2897], ["Cl", "1b", "1/3", "2/3", 0.7637], ["Cl", "3d", 0.4933, 0.5067, 0.2074], ["Cl", "3d", 0.8408, 0.1592, 0.7838]], "relaxed_in": "r²SCAN+U+rVV10 (U = 1 eV on V)", "starting_structure": "a calculated one, made by putting other elements into a structure from the Materials Project or the Crystallography Open Database and relaxing it with the learned potential PET-OMat"}, "ground_state": {"method": "r²SCAN+U+rVV10", "program": "our DFT code", "energy_above_hull_meV_per_atom": 143, "magnetic_order": "antiferromagnetic"}, "notes_on_the_results": {"notes": ["The remaining notes are on the crystal's structure and ground state.", "Another structure of this formula, one built by analogy with a form of Nb₃TeCl₇, in space group P-3m1, lies 6 meV per atom below the crystal.", "In its magnetic order, a distortion shifts atoms by up to 0.01 Å, which is averaged out in the structure that is given."]}, "run_times": {"this_property": ["Our DFT code, r²SCAN+U+rVV10 single point with Bader charges (22 atoms, 108 k-points, spin-polarised): 72 s on 16 vCPUs (AMD EPYC)."]}}